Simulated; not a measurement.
{"formula": "Ba3Mg7Au4", "space_group": "C2/m", "property": "electric field gradients and quadrupole couplings", "method": {"name": "r²SCAN", "program": "dft", "known_error": "These runs use's own PAW data, which differ from the ground state's."}, "notes": ["The gradients are for atoms at rest. Vzz is the tensor's principal value of largest size. A coupling is the size of eQVzz/h, for the isotope's tabulated quadrupole moment Q (Stone, IAEA, INDC(NDS)-0833, 2021). A site's number counts its element's sites in the structure's order.", "Spin–orbit coupling is left out, which can move the gradients at and beside Au. In our tests it moved some heavy elements' by next to nothing, and Bi's in Bi₂Se₃ by over half."], "caution": "Some of these results are doubtful; see the notes after them.", "structure": {"cell": {"a": 17.618, "b": 4.632, "c": 10.868, "beta": 124.02}, "sites": [["Ba", "2a", 0, 0, 0], ["Ba", "4i", 0.3043, 0, 0.2919], ["Mg", "2c", 0, 0, 0.5], ["Mg", "4i", 0.1647, 0, 0.4286], ["Mg", "4i", 0.3216, 0, 0.9881], ["Mg", "4i", 0.491, 0, 0.7013], ["Au", "4i", 0.1141, 0, 0.8295], ["Au", "4i", 0.3396, 0, 0.7205]], "relaxed_in": "r²SCAN", "starting_structure": "a calculated one from the Alexandria database"}, "values": {"sites": {"Ba1": {"Vzz_1e21_V_per_m2": -3.79, "asymmetry": 0.53, "isotope": "137Ba", "quadrupole_coupling_size_MHz": 21.6, "highest_NQR_line_MHz": 11.3}, "Ba2": {"Vzz_1e21_V_per_m2": 6.75, "asymmetry": 0.55, "isotope": "137Ba", "quadrupole_coupling_size_MHz": 38.5, "highest_NQR_line_MHz": 20.2}, "Mg1": {"Vzz_1e21_V_per_m2": -1.23, "asymmetry": 0.34, "isotope": "25Mg", "quadrupole_coupling_size_MHz": 5.91, "highest_NQR_line_MHz": 1.73}, "Mg2": {"Vzz_1e21_V_per_m2": 0.98, "asymmetry": 0.9, "isotope": "25Mg", "quadrupole_coupling_size_MHz": 4.71, "highest_NQR_line_MHz": 1.27}, "Mg3": {"Vzz_1e21_V_per_m2": 0.51, "asymmetry": 0.86, "isotope": "25Mg", "quadrupole_coupling_size_MHz": 2.44, "highest_NQR_line_MHz": 0.659}, "Mg4": {"Vzz_1e21_V_per_m2": -0.87, "asymmetry": 0.88, "isotope": "25Mg", "quadrupole_coupling_size_MHz": 4.2, "highest_NQR_line_MHz": 1.13}, "Au1": {"Vzz_1e21_V_per_m2": 26.1, "asymmetry": 0.19, "Vzz_axis": "at 79° to its shortest bond (to Mg)", "isotope": "197Au", "quadrupole_coupling_size_MHz": 346, "highest_NQR_line_MHz": 174}, "Au2": {"Vzz_1e21_V_per_m2": -17.9, "asymmetry": 0.11, "Vzz_axis": "along c (towards a neighbouring Mg)", "isotope": "197Au", "quadrupole_coupling_size_MHz": 236, "highest_NQR_line_MHz": 118}}}, "ground_state": {"method": "r²SCAN", "program": "dft", "energy_above_hull_meV_per_atom": 52, "magnetic_order": "none"}, "notes_on_the_results": {"notes": ["By Löwdin's projections in the DFT code, Au1's d orbitals hold 9.78 electrons, and dxy + dx²−y² − (dxz + dyz)/2 − dz² is +0.01, with z along the axis of Vzz; Au2's d orbitals hold 9.78 electrons, and dxy + dx²−y² − (dxz + dyz)/2 − dz² is −0.01, with z along the axis of Vzz. These counts move charge from anions to cations, so they compare only between sites with like neighbours, and to about 0.03 electron. A positive imbalance makes Vzz more positive, but uneven p orbitals, which aren't counted, often outweigh it.", "The gradient at Au1 and Au2 is less sure than the known error says. Those of linear gold(I) were 11 to 38% too small, and those of square-planar gold(III) up to 1.9 mm/s off, most of all where the measured one is near zero.", "At Ba1, Ba2, Mg1, Mg2, Mg3 and Mg4, a coarser mesh of k-points may change the gradient by up to a quarter, or by 0.04 × 10²¹ V/m² where it is small.", "Where the asymmetry is near 1, Vzz's sign and axis say little."]}, "run_times": {"this_property": ["r²SCAN single point with electric field gradients (14 atoms, 576 k-points): 76 s on 16 vCPUs (Intel Xeon).", "r²SCAN single point with electric field gradients on a coarser k-mesh as a check (14 atoms, 288 k-points): 2.5 min on 4 vCPUs (Intel Xeon).", "r²SCAN single point (14 atoms, 288 k-points): 23 s on 16 vCPUs (AMD EPYC).", "Together these used 36 vCPU-minutes."]}}